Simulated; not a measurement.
{"formula": "ZnO", "space_group": "P6_3mc", "property": "point defect", "of": {"defect": "V on Zn's site"}, "method": {"name": "r²SCAN supercell at one k-point, searched from several starting structures in PBEsol, relaxed in VASP, given its energies by single points in our DFT code, corrected for its size, and set against HSE06's band edges, with VASP's changes of energy in a larger supercell of 140 atoms", "program": "VASP 6.6.1 for the supercells' structures, with our DFT code for their energies, our DFT code for the band edges and the permittivity, and pydefect 0.10.1 for the correction", "known_error": "Twenty-nine levels of Ti to Cu, nearly all in tetrahedral semiconductors, were 0.2 eV from measured ones on average, but both in gaps of over 3.5 eV were 0.8 too high; formation energies were 0.5 eV off for Schottky and Frenkel pairs, nearly all in halides, and a like calculation of neutral oxygen vacancies was 0.8 eV off; those tests had no larger supercell. All those tests but the oxygen vacancies' had VASP's energies for the supercells, and not our DFT code's. The cells weren't relaxed again in our DFT code, which would usually change the energies only slightly. A capture's relaxation and emission peak are more sensitive to that."}, "notes": ["Charges from +3 to +1 were calculated, in a supercell of 72 atoms whose images lie 9.7 Å apart. There, at one mean-value k-point, away from Γ, VASP relaxed 15 defect structures with PBEsol, and then, with r²SCAN, the best at each charge that the defect held. A relaxation stops, often at its first step in the second functional, once it is predicted to gain under 4 meV more in the first or 8 meV in the second, and that gain is counted. One that runs out of steps may have up to 50 meV left. The size correction (after Kumagai and Oba) uses a static permittivity of 8.8 to 9.7 by axis.", "The remaining notes are on the crystal's structure and ground state.", "The gap of an oxide of Zn, Cd, In or tetravalent Sn in r²SCAN is often half the real one."], "caution": "Some of these results are doubtful; see the notes after them.", "structure": {"cell": {"a": 3.235, "c": 5.212}, "sites": [["Zn", "2b", "1/3", "2/3", 0], ["O", "2b", "1/3", "2/3", 0.3795]], "relaxed_in": "r²SCAN", "starting_structure": "a measured one from the Crystallography Open Database"}, "values": {"host_band_gap_eV": 2.53, "stable_charges": [3, 2, 1, 0], "further_charges_may_be_stable": true, "transition_levels": [{"charges": "+3/+2", "above_valence_band_eV": 1.15, "below_conduction_band_eV": 1.38}, {"charges": "+2/+1", "above_valence_band_eV": 1.72, "below_conduction_band_eV": 0.81}, {"charges": "+1/0", "above_valence_band_eV": null, "below_conduction_band_eV": null}], "formation_energy_with_fermi_level_at_valence_band_top_eV": {"+3": -4.69, "+2": -3.54, "+1": -1.82, "0": null}, "formation_energy_with_fermi_level_in_mid_gap_eV": -1.01, "growth_for_these_energies": {"favours_the_defect": "most", "chemical_potentials_from_elements_at_0_K_eV": {"V": -1.86, "Zn": 0.0}, "in_equilibrium_with": ["elemental Zn", "solid ZnV₂O₄ from the Materials Project"]}, "unpaired_electrons": {"+3": 0, "+2": 1, "+1": 2}, "capture_of_a_carrier": {"charge_before": 3, "captures": "electron", "zero_phonon_line_eV": 1.38, "relaxation_energy_eV": null, "mean_phonon_energy_meV": null, "huang_rhys_factor": null, "classical_barrier_to_nonradiative_capture_eV": null, "emission_peak_if_radiative_eV": null, "emission_width_at_300_K_eV": null}}, "ground_state": {"method": "r²SCAN", "program": "our DFT code", "energy_above_hull_meV_per_atom": 0, "magnetic_order": "none"}, "notes_on_the_results": {"notes": ["Aligned by the mean electrostatic potential, HSE06's valence-band top lies 0.92 eV below r²SCAN's, and its conduction-band bottom 0.38 eV above r²SCAN's, whose gap is 1.23 eV with the supercell's settings. Unless it is said below, a deep level stays put while those edges move, so its depth changes by that edge's shift.", "The formation energies and levels are from single points in our DFT code with r²SCAN, at the same k-point, on the structures that VASP relaxed: the perfect cell's and the defect's at charges of +3, +2 and +1. The elements' energies are our DFT code's too, as the chemical potentials are. The structures, the spins, the orbitals that decide which states count, the band masses, the changes in the larger supercell and the relaxation that follows a capture are VASP's. So are r²SCAN's own gap and band edges above.", "With r²SCAN, VASP also relaxed the states that are stable or nearly so in a larger supercell, of 140 atoms whose images lie 12.4 Å apart, and corrected them likewise. That changed their energies by −0.13 eV at +3, −0.03 eV at +2 and 0.00 eV at +1. The results include those changes, while the structures, the relaxation that follows a capture and any other state's energy are the first cell's. Counting from the valence-band top, the first cell alone gave (+3/+2) at 1.05 eV; (+2/+1) at 1.69 eV; (+1/0) not settled.", "The level (+1/0) isn't given: a further electron may well be held like the one before it, but this method can't show how deeply. It isn't known whether the defect can turn negative.", "At a charge of +3, it has 4 O at 1.74 Å, where Zn had 4 O at 1.97 Å. At a charge of +2, with one unpaired electron and 94% of the atoms' spin on one V, it has 4 O at 1.82 Å, where Zn had 4 O at 1.97 Å. At a charge of +1, with two unpaired electrons and 97% of the atoms' spin on one V, it has 4 O at 1.92 Å, where Zn had 4 O at 1.97 Å.", "At a charge of +3 the defect can capture an electron from the conduction-band bottom, which frees 1.38 eV. The energy that the atoms then give to phonons is uncertain, since before they move the captured carrier may lie partly in a band, so it isn't given, and nor is what follows from it. Any error in HSE06's gap passes into these energies. Transitions within V's own d or f shells weren't calculated.", "At a charge of +1 at least one starting structure didn't settle, or rearranged the whole cell, and is left out. Where V has a partly filled d or f shell, its levels are less sure, since r²SCAN misplaces such a shell.", "These numbers aren't settled, and are only for information. With the Fermi level at the valence-band top, the formation energy came out at 0.68 eV or less at a charge of 0. A bound isn't a run's energy, but that of the next charge with a weakly bound carrier added.", "O₂ is taken as no richer than at 1000 K and 1 bar, and all else is at 0 K. With the Fermi level less than 1.82 eV above the valence-band top its energy is below zero, so it would form until it had pushed the Fermi level back.", "The size correction reaches 2.1 eV in the first supercell, so the energy at a charge of +3 is less sure. Only the nearest neighbours are listed, so longer bonds may be left out. HSE06 often makes so wide a gap too narrow, by a few tenths of an eV or, in the widest, by over 2 eV, so levels may lie further from one edge or both than is given, and one just inside the true gap may be missed. The edges' error also passes into the formation energies of charged states, and of those with a shallow or localised carrier."]}, "run_times": {"this_property": ["Our DFT code, r²SCAN single point, 5 runs: from 4 s (4 atoms, 245 k-points) to 94 s (72 atoms, 1 k-point, spin-polarised, charged cell) on 4 vCPUs (Intel Xeon), summing to 4.0 min.", "Our DFT code, HSE06 single point with band energies (4 atoms, 405 k-points, bands at 1 k-point): 16 s on 16 vCPUs (AMD EPYC).", "Our DFT code, r²SCAN single point with band energies (4 atoms, 486 k-points, bands at 4 k-points): 6 s on 4 vCPUs (Intel Xeon Platinum 8488C).", "Our DFT code, r²SCAN DFPT Γ-point phonons, permittivity and Born charges with their ground state (4 atoms, 600 k-points, 600-point k-mesh for the density and further k-points of its own for the field's response): 44 s on 4 vCPUs (Intel Xeon).", "pydefect, finite-size charge corrections, 20 runs: 2 to 3 s each on 4 vCPUs, summing to 47 s.", "Its runs, timed or not, include those on the perfect crystal, and any on an element, but not those behind its hull of competing phases."]}}